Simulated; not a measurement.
{"formula": "TiGeO4", "space_group": "Cmmm", "property": "phonon spectrum", "method": {"name": "harmonic phonons by finite displacements in r²SCAN", "program": "The DFT code for the forces and phonopy 4.13 for the dynamical matrices, with our own scripts for the force constants, their interpolation and the sums", "known_error": "In our tests of r²SCAN on insulators without moments, the highest optical frequency at Γ, without any longitudinal shift, was typically 1.3% from the measured one (91 crystals) and the entropy at 298 K 1.2% (62), with nine in ten within about 6 and 4%, but one soft polar mode was 30% too low. Those tests had phonopy's usual interpolation, and not this one, which hasn't been tested against measurement. It's least sure for the softest sound waves, which it can make too stiff or too soft, and so for the displacements, above all in layers, chains or molecules."}, "notes": ["The force constants are from frozen waves at 8 distinct wavevectors, on a superlattice that is at least 10 Å across.", "The LO–TO splitting is from Born charges and ε∞ found by perturbation theory with r²SCAN.", "The sums over the modes are given whether or not the crystal survives to each temperature, and leave out anharmonicity and thermal expansion.", "An instability between the calculated wavevectors could be missed, as could a weak one to a uniform strain.", "The Debye temperature is that of a Debye spectrum with the same mean frequency, and can lie far from the usual one, which rests on the sound waves.", "Wavevectors q are in the reciprocal axes of the conventional cell.", "The remaining notes are on the crystal's structure and ground state.", "The gap in r²SCAN is typically 20 to 30% too narrow, by our tests."], "structure": {"cell": {"a": 6.384, "b": 6.42, "c": 2.894}, "sites": [["Ti", "2a", 0, 0, 0], ["Ge", "2c", 0.5, 0, 0.5], ["O", "4h", 0.2002, 0, 0.5], ["O", "4i", 0, 0.3098, 0]], "relaxed_in": "r²SCAN", "starting_structure": "a calculated one, made by putting other elements into a structure from the Materials Project or the Crystallography Open Database and relaxing it with the learned potential PET-OMat"}, "values": {"has_imaginary_modes": false, "highest_frequency_cm-1": 839, "optical_frequencies_at_gamma_cm-1": [117, 155, 244, 281, 293, 383, 385, 453, 464, 478, 529, 539, 614, 639, 826], "frequencies_at_zone_boundary_cm-1": {"q = (1/2, 1/2, 0)": [100, 153, 200, 202, 248, 271, 290, 331, 333, 410, 435, 456, 462, 536, 591, 631, 805, 831], "q = (1, 0, 0)": [103, 113, 116, 153, 288, 309, 313, 320, 359, 368, 409, 454, 489, 504, 556, 642, 788, 805], "q = (1/2, 1/2, 1/2)": [125, 173, 180, 192, 300, 309, 326, 344, 404, 479, 491, 496, 509, 598, 646, 682, 692, 730], "q = (0, 0, 1/2)": [126, 199, 225, 239, 328, 336, 346, 355, 389, 449, 468, 473, 560, 573, 587, 658, 717, 753], "q = (1, 0, 1/2)": [128, 173, 227, 244, 252, 298, 300, 335, 403, 466, 468, 516, 521, 558, 578, 603, 717, 787]}, "dispersion_cm-1": {"(ζ, 0, 0)": {"ζ = 0": [0, 0, 0, 117, 155, 244, 293, 382, 385, 453, 464, 465, 478, 529, 539, 639, 813, 826], "ζ = 1/4*": [48, 69, 110, 123, 176, 251, 303, 357, 384, 452, 453, 454, 465, 536, 546, 634, 813, 826], "ζ = 1/2*": [88, 92, 129, 218, 220, 275, 301, 322, 378, 411, 434, 447, 453, 539, 555, 632, 809, 821], "ζ = 3/4*": [98, 108, 151, 173, 262, 308, 322, 326, 361, 363, 417, 454, 459, 527, 557, 638, 796, 811], "ζ = 1": [103, 113, 116, 153, 288, 309, 313, 320, 359, 368, 409, 454, 489, 504, 556, 642, 788, 805]}, "(0, ζ, 0)": {"ζ = 0": [0, 0, 0, 117, 155, 281, 293, 375, 383, 440, 453, 464, 478, 529, 614, 639, 803, 826], "ζ = 1/4*": [48, 64, 124, 129, 176, 290, 293, 358, 382, 430, 455, 456, 478, 526, 616, 634, 797, 836], "ζ = 1/2*": [87, 94, 149, 218, 223, 289, 296, 314, 377, 425, 428, 457, 480, 518, 612, 625, 788, 838], "ζ = 3/4*": [103, 110, 153, 184, 272, 272, 312, 324, 366, 389, 421, 454, 486, 510, 573, 637, 787, 819], "ζ = 1": [103, 113, 116, 153, 288, 309, 313, 320, 359, 368, 409, 454, 489, 504, 556, 642, 788, 805]}, "(0, 0, ζ)": {"ζ = 0": [0, 0, 0, 155, 196, 244, 281, 383, 385, 453, 464, 478, 515, 539, 614, 639, 765, 826], "ζ = 1/8*": [75, 75, 145, 174, 250, 254, 288, 367, 371, 456, 477, 478, 525, 532, 603, 641, 761, 820], "ζ = 1/4*": [121, 130, 222, 267, 283, 310, 326, 336, 355, 433, 465, 511, 524, 538, 587, 652, 747, 800], "ζ = 3/8*": [132, 169, 262, 279, 280, 328, 330, 355, 395, 443, 451, 484, 547, 561, 585, 662, 726, 770], "ζ = 1/2": [126, 199, 225, 239, 328, 336, 346, 355, 389, 449, 468, 473, 560, 573, 587, 658, 717, 753]}}, "density_of_states": {"bin_width_cm-1": 50, "percent_of_modes": [0, 1, 6, 7, 8, 8, 13, 7, 6, 13, 7, 5, 6, 3, 3, 5, 3]}, "mean_frequency_cm-1": 418, "mean_frequency_by_element_cm-1": {"Ti": 305, "Ge": 267, "O": 483}, "debye_temperature_of_the_mean_frequency_K": 801, "widest_gap_cm-1": 0, "zero_point_energy_meV_per_atom": 77.7, "vibrational_free_energy_meV_per_atom": {"50 K": 78, "100 K": 77, "200 K": 71, "298 K": 59, "600 K": -11, "1000 K": -159}, "vibrational_entropy_J_per_K_mol_atoms": {"50 K": 0.4, "100 K": 2.4, "200 K": 8.6, "298 K": 14.8, "600 K": 29.2, "1000 K": 41.1}, "isochoric_heat_capacity_J_per_K_mol_atoms": {"50 K": 1.2, "100 K": 5.2, "200 K": 13.1, "298 K": 17.7, "600 K": 22.7, "1000 K": 24.1}, "isochoric_specific_heat_at_298_K_J_per_g_K": 0.577, "mean_on_site_force_constant_N_per_m": {"Ti": 338, "Ge": 379, "O": 249}, "rms_displacement_along_one_axis_at_298_K_Å": {"Ti": 0.064, "Ge": 0.054, "O": 0.065}, "rms_displacement_along_one_axis_at_0_K_Å": {"Ti": 0.039, "Ge": 0.033, "O": 0.051}, "rms_displacement_by_axis_at_298_K_Å": {"Ti": {"a": 0.069, "b": 0.061, "c": 0.06}, "Ge": {"a": 0.059, "b": 0.055, "c": 0.047}, "O": {"a": 0.067, "b": 0.068, "c": 0.059}}}, "ground_state": {"method": "r²SCAN", "program": "dft", "energy_above_hull_meV_per_atom": 15, "magnetic_order": "none"}, "notes_on_the_results": {"notes": ["For the interpolation, each force constant, apart from the dipoles' part, which is summed by Ewald's method, is shared among its pair's periodic images, with weights that fall as the seventh power of their distance, and the shares are then adjusted to meet Born and Huang's conditions of rotational invariance and zero stress. That leaves the modes at the superlattice's own wavevectors as they were calculated.", "The optical frequencies at Γ are without the shift of the longitudinal modes, which takes none above the highest.", "The zone's boundary is listed only where a wave doubles the cell. The softest mode there has 99% of its kinetic energy on Ti, and moves the atoms mostly along c. Ti moves furthest.", "The spectrum has no gap wider than 6 cm⁻¹.", "The dispersion's lines are in the reciprocal axes of the conventional cell, and run from Γ up to the wave that doubles the primitive cell. A point with * is interpolated, which is least sure for the lowest branches, and can make a real mode imaginary, or an imaginary one real. At ζ = 0 the longitudinal modes have their shift for that direction."]}, "run_times": {"this_property": ["r²SCAN single point, 32 runs: from 5 s (6 atoms, 432 k-points) to 59 s (12 atoms, 216 k-points) on 4 vCPUs, summing to 8.4 min.", "r²SCAN single point, 12 runs (24 atoms, 108 k-points): 13 to 33 s each on 16 vCPUs, summing to 3.8 min.", "r²SCAN DFPT permittivity and Born charges with their ground state (6 atoms, 252 k-points, further k-points of its own for the field's response): 15 s on 4 vCPUs (AMD EPYC 9R45).", "phonopy, phonon spectrum and thermal properties from given force constants (6 atoms): 2 s on 4 vCPUs (AMD EPYC).", "phonopy, phonon spectrum and thermal properties from given force constants (6 atoms): 5 s on 1 vCPU (Intel Xeon).", "phonopy, phonon density of states from given force constants (6 atoms): 2 s on 1 vCPU (Intel Xeon).", "phonopy, phonon dispersion from given force constants (6 atoms): 1 s on 1 vCPU (Intel Xeon).", "Together these used 95 vCPU-minutes."]}}